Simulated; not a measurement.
{"formula": "KCrSnO4", "space_group": "Pm", "property": "Mössbauer parameters", "of": {"nucleus": "119Sn"}, "method": {"name": "r²SCAN", "program": "dft", "known_error": "In our tests its isomer shifts missed 27 measured ones by 0.12 mm/s on average, and its splittings were typically a quarter off, and too large for tin(II)."}, "notes": ["The parameters are for atoms at rest. Velocities are for the γ ray of 23.87 keV. They are calculated without the U, on the structure and in the magnetic order that r²SCAN+U gave. The splitting has the sign of eQVzz, for the excited level's tabulated quadrupole moment Q of −132 mb (Stone, IAEA, INDC(NDS)-0833, 2021).", "The hyperfine field rests on the calculated magnetic order, leaves out its orbital and dipolar parts, and isn't given as a value. At Sb in Pd₂MnSb it was 15% too large (Phys. Rev. C 13, OSTI 7362589).", "The isomer shift is against CaSnO₃ or SnO₂, from the density at the nucleus by a straight line that is fitted to the measured shifts of 27 sites. How well it ranks similar crystals hasn't been tested.", "Spin–orbit coupling is left out, which can move the gradients at and beside Sn. In our tests it moved some heavy elements' by next to nothing, and Bi's in Bi₂Se₃ by over half.", "The gradients are those of the magnetic state, whose order, uneven filling of the orbitals or slight distortion can give a site a gradient or an asymmetry that the structure's symmetry forbids.", "The remaining notes are on the crystal's structure and ground state.", "In our tests on oxides, the gap in r²SCAN with a U missed measured ones by 0.5 eV on average, and was about as often too wide as too narrow.", "r²SCAN+U can choose the wrong magnetic order, or give one to a crystal that really has none."], "structure": {"cell": {"a": 5.266, "b": 3.113, "c": 6.531, "beta": 104.96}, "sites": [["K", "1a", 0, 0, 0], ["Cr", "1a", 0.15, 0, 0.5098], ["Sn", "1b", 0.6435, 0.5, 0.4911], ["O", "1a", 0.5334, 0, 0.6635], ["O", "1a", 0.7725, 0, 0.3323], ["O", "1b", 0.035, 0.5, 0.6645], ["O", "1b", 0.2488, 0.5, 0.3427]], "relaxed_in": "r²SCAN+U (U = 1 eV on Cr)", "starting_structure": "a calculated one, made by putting other elements into a structure from the Materials Project or the Crystallography Open Database and relaxing it with the learned potential PET-OMat"}, "values": {"sites": {"Sn": {"isomer_shift_mm_per_s": 0.34, "quadrupole_splitting_mm_per_s": -0.78, "Vzz_1e21_V_per_m2": 9.23, "asymmetry": 0.3, "Vzz_axis": "at 71° to its shortest bond (to O)", "contact_hyperfine_field_T": null}}}, "ground_state": {"method": "r²SCAN+U", "program": "dft", "energy_above_hull_meV_per_atom": 19, "magnetic_order": "antiferromagnetic"}, "notes_on_the_results": {"notes": ["At Sn the calculation gives a contact hyperfine field of size 0.6 T.", "By Löwdin's projections, Sn's valence shell holds 0.86 s and 1.50 p electrons, of which the p orbital along the axis of Vzz holds 0.48 electrons, and the two across it 0.51 each on average. These counts move charge from anions to cations, so they compare only between sites with like neighbours, and to about 0.03 electron. In our tests an imbalance of under 0.2 electron followed the gradient poorly. In a few test crystals an s electron was worth about +3.6 mm/s of shift, and a p electron −0.4."]}, "run_times": {"this_property": ["r²SCAN single point (14 atoms, 48 k-points, spin-polarised): 21 s on 4 vCPUs (Intel Xeon).", "r²SCAN single point (14 atoms, 180 k-points, spin-polarised): 27 s on 16 vCPUs (Intel Xeon).", "r²SCAN single point with electric field gradients (14 atoms, 180 k-points, spin-polarised): 8 s on 16 vCPUs (AMD EPYC).", "r²SCAN single point (14 atoms, 180 k-points, spin-polarised): 26 s on 16 vCPUs (Intel Xeon).", "Together these used 18 vCPU-minutes."]}}